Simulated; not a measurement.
{"formula": "ScMgB4", "space_group": "P6/mmm", "property": "Bader charges", "method": {"name": "r²SCAN, with Bader's analysis of the density", "program": "our DFT code", "known_error": "In our tests on over 100 crystals, our DFT code's and VASP's mean charges of an element differed by 0.01 e in the median, and by about 0.3 e at most, in perchlorates, where our DFT code's match a calculation with all the electrons."}, "notes": ["A Bader charge is not an oxidation state: in a salt it's usually smaller, and in an alloy it also counts how the atoms share the space.", "Our own script averages the atoms' charges, and gives any maximum of the density on a bond between two like atoms of a non-metal or metalloid to those atoms.", "Electrons between the atoms, as in an electride, count as an atom's unless the density has a maximum there."], "structure": {"cell": {"a": 3.113, "c": 7.024}, "sites": [["Sc", "1a", 0, 0, 0], ["Mg", "1b", 0, 0, 0.5], ["B", "4h", "1/3", "2/3", 0.2473]], "relaxed_in": "r²SCAN", "starting_structure": "a calculated one, made by putting other elements into a structure from the Materials Project or the Crystallography Open Database and relaxing it with the learned potential PET-OMat"}, "values": {"mean_charges_e": {"Sc": 1.61, "Mg": 1.68, "B": -0.82}, "mean_basin_volumes_Å3": {"Sc": 9.1, "Mg": 5.0, "B": 11.2}}, "ground_state": {"method": "r²SCAN", "program": "our DFT code", "energy_above_hull_meV_per_atom": 6, "magnetic_order": "none"}, "run_times": {"this_property": ["Our DFT code, r²SCAN single point with Bader charges (6 atoms, 1,792 k-points): 7 s on 4 vCPUs (AMD EPYC)."]}}